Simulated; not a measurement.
{"material": "amorphous Mg₂Ta₂O₇ on monolayer WS₂", "family": "amorphous insulators on monolayer channels", "design": {"channel": "WS2", "host": "Ta", "guest": "Mg", "share": 0.5, "nitrogen": 0}, "what": "band alignment of amorphous Mg₂Ta₂O₇ and monolayer WS₂, as the mean of 16 stacks", "method": "A stack is periodic, with one perfect trigonal prismatic sheet of 12 formula units between the two faces of a film of the insulator. The film was melted and quenched alone by the learned potential PET-MAD, with every mass set to 25 u, and four hydrogens on each face, which extra anions balance (two H₂O in an oxide). Restraints kept it within 21 Å, the anions apart, and each hydrogen on an anion near its face. That potential, with D3's dispersion, laid the sheet on the film and set the stack's height. Then r²SCAN+rVV10 relaxed its atoms for up to about eight steps at Γ, and r²SCAN at one other k-point lined up the sheet and the film's middle by the potentials at their atoms. The insulator's edges are medians over 6 cells of the glass alone, which PET-MAD quenched and r²SCAN relaxed. They are from PBE0 with 1/ε∞ of exact exchange, in one snapshot of PET-MAD's zero-point and 300 K vibrations. The sheet is cut from the 2H crystal, as r²SCAN+rVV10 relaxes that. Its edges are the free sheet's in HSE06, each moved as spin–orbit coupling moves r²SCAN's. The code is our DFT code, but for the crystal, the spin–orbit shifts and the glass's ε∞, which are VASP's. The optical permittivity is from r²SCAN in VASP.", "check_against_measurements": {"summary": "This method failed its check, against 20 barriers for holes by photoemission on MoS₂ and WS₂ of one or more layers. A change of insulator was 1.31 eV off (root mean square), where 0.5 was allowed and predicting no change gives 1.28. The values were 1.0 eV off, and the worst, one each of TiO₂ and ZnO, 2.5 eV. Three changes of channel on silica were 0.95 eV off, against 0.57. Six conduction edges by internal photoemission were from 0.4 eV too low to 1.4 eV too high. These figures are from before hydrogen was tethered to the anions in the melt. The channel's gap, which the barrier for electrons subtracts, is unchecked, as are the density, the permittivity and the bonds.", "properties": {}}, "caveats": ["The barriers rest on the dipoles of the film's faces, which the potential and the assumed amount of hydrogen set, and the standard errors leave that out. The potential feels no long-range field, and nothing keeps a film unpolarised. So a stack's barriers are for the film's middle, between faces whose own can differ by 2 eV. An insulator that is grown on a sheet may meet it quite differently, and its screening of the sheet's gap isn't included.", "A stack has a gap if r²SCAN gives it over 0.3 eV at its one k-point. The others are averaged in, and the mean is unsound if they are the majority.", "By our own rule, a cell is partly crystallised if its cations' strongest Bragg peak is over half a perfect crystal's. Glassy ones have 0.15 to 0.4 of it, and some lie between.", "The hybrid's gaps of these glasses can miss those of real films by about 2 eV either way. Silica's is 9.9 eV against a measured 8.9 (Afanas'ev and Stesmans, 2000).", "The quick quench leaves defects in some films, such as molecules of water, or silicon with under four anions."], "percent_of_stacks_with_a_gap": 100.0, "channel_gap_ev": 2.09, "values": {"electron_barrier_ev": 1.782, "hole_barrier_ev": 2.42, "insulator_gap_ev": 6.292, "density_g_cm3": 5.993, "optical_permittivity": 3.487}, "standard_errors_of_sampling": {"electron_barrier_ev": 0.07, "hole_barrier_ev": 0.068, "insulator_gap_ev": 0.08, "density_g_cm3": 0.041, "optical_permittivity": 0.016}, "standard_deviation_between_stacks_ev": 0.189, "with_the_glass_edges_from": {"r2scan": {"electron_barrier_ev": 0.987, "hole_barrier_ev": 1.208}, "hse06": {"electron_barrier_ev": 1.37, "hole_barrier_ev": 1.926}, "dielectric_dependent_pbe0_at_rest": {"electron_barrier_ev": 1.863, "hole_barrier_ev": 2.555}}, "partly_crystallised_but_counted_with_the_rest": {"stacks": "0 of 16", "cells_of_the_glass": "0 of 6"}, "estimate_for_four_sheets": {"how": "No such stack was calculated. Four free sheets' edges are placed by the potentials at their outermost sheet's atoms, in the monolayer's line-up. They are from a 6×6 k-mesh, which can widen the gap by about 0.1 eV.", "electron_barrier_ev": 1.817, "hole_barrier_ev": 2.801, "channel_gap_ev": 1.674}, "definitions": "The barrier for holes is the channel's valence edge less the insulator's, and that for electrons is the insulator's conduction edge less the channel's. By our own rule, the glass's valence edge passes over one filled level for every 20 anions, which in oxides usually puts it 0.2 to 0.7 eV under the highest, and with nitrogen can put it further. Its conduction edge passes over up to as many empty levels that are spread over fewer than ten atoms.", "run_times": ["r²SCAN and HSE06 on the channel in our DFT code, 2 runs (3 to 12 atoms): 22 to 28 s each on 16 vCPUs (AMD EPYC, Intel Xeon).", "melt, quench and vibrations of the glass with PET-MAD, 6 runs (110 atoms): 1,496 to 3,610 s each on 4 vCPUs (AMD EPYC).", "r²SCAN relaxation of the glass in our DFT code, 6 runs (110 atoms): 138 to 618 s each on 16 vCPUs (AMD EPYC, Intel Xeon).", "levels of the glass in our DFT code, once with HSE06 and twice with dielectric-dependent PBE0, 6 runs (110 atoms): 251 to 332 s each on 16 vCPUs (AMD EPYC).", "melt and quench of the film with PET-MAD, 16 runs (133 atoms): 2,240 to 2,686 s each on 4 vCPUs (AMD EPYC).", "relaxation of the sheet on the film with PET-MAD and D3, 16 runs (169 atoms): 433 to 660 s each on 4 vCPUs (AMD EPYC).", "r²SCAN+rVV10 relaxation of the stack in our DFT code, 16 runs (169 atoms): 65 to 116 s each on 16 vCPUs (AMD EPYC, Intel Xeon)."]}